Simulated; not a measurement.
{"formula": "Ti2V2Ru", "space_group": "I4/mmm", "property": "relaxed structure and formation energy", "method": {"name": "r²SCAN", "program": "our DFT code", "known_error": "On magnetic metals in our tests, it missed measured formation enthalpies by 0.08 eV per atom and volumes by 2% on average. Its competing phases and elements may have used any of our builds. Put on one zero, their energies agreed within 0.13 meV per atom in nine of ten, but about one magnetic run in fifty ended in another state."}, "notes": ["A learned potential took the relaxation's first steps, and DFT finished it. No distortion of lower symmetry was looked for, except any that an order of spins or orbitals brings, so the crystal may be unstable against one.", "The hull is built from a list of measured and predicted phases of these elements, in the same method. Most of those were relaxed by a learned potential and then loosely by DFT, which in a few left the potential's cell as it was.", "In our tests the cohesive energies of 22 transition metals missed by 0.4 eV per atom on average, and a compound carries its elements' errors in proportion.", "The states at the Fermi level are averaged over about 0.1 eV.", "The formation energy is relative to ω-Ti (lower in r²SCAN than its usual form), bcc V and hcp Ru.", "Our list of phases has no other structure of this formula, so none was compared.", "r²SCAN can give a metal moments that are too large, or that the real one lacks, and can choose the wrong order.", "r²SCAN's large moments on V made several metals' volumes over 5% too large in our tests."], "caution": "Some of these results are doubtful; see the notes after them.", "structure": {"cell": {"a": 3.081, "c": 15.605}, "sites": [["Ti", "4e", 0, 0, 0.4026], ["V", "4e", 0, 0, 0.2027], ["Ru", "2a", 0, 0, 0]], "relaxed_in": "r²SCAN", "before_relaxation": {"source": "a calculated one from the Alexandria database", "space_group": "I4/mmm", "cell": {"a": 3.085, "c": 15.345}, "sites": [["Ti", "4e", 0, 0, 0.4003], ["V", "4e", 0, 0, 0.2087], ["Ru", "2a", 0, 0, 0]]}}, "values": {"formation_energy_eV_per_atom": -0.356, "energy_above_hull_meV_per_atom": 0, "cohesive_energy_eV_per_atom": 5.36, "band_gap_eV": 0.0, "states_at_fermi_level_per_eV_per_atom": 0.65, "unenhanced_sommerfeld_coefficient_mJ_per_K2_per_mol_of_atoms": 1.53, "density_g_per_cm3": 6.7, "volume_Å3_per_atom": 14.82, "magnetic_order": "antiferromagnetic", "kind_of_order_is_decided_in_this_method": true, "net_moment_μB_per_formula_unit": 0.0, "dimensions_of_bonding": 3, "is_polar": false, "nearest_neighbours_Å": {"V–V": 2.63, "Ti–Ru": 2.66}, "neighbours": {"Ti": "4 Ru at 2.66 Å, 5 V (4 at 2.73 and 1 at 3.12 Å) and 5 Ti (1 at 3.04 and 4 at 3.08 Å)", "V": "8 V (4 at 2.63 and 4 at 3.08 Å), 5 Ti (4 at 2.73 and 1 at 3.12 Å) and 1 Ru at 3.16 Å", "Ru": "8 Ti at 2.66 Å, 4 Ru at 3.08 Å and 2 V at 3.16 Å"}, "lowest_mixture_of_other_formulas": [{"formula": "Ti3Ru2", "space_group": "I4/mmm", "share_of_atoms": 0.5, "formation_energy_eV_per_atom": -0.688, "structure_is_from": "our own calculations"}, {"formula": "TiV2", "space_group": "I4/mmm", "share_of_atoms": 0.3, "formation_energy_eV_per_atom": -0.016, "structure_is_from": "Alexandria"}, {"formula": "V", "share_of_atoms": 0.2}], "energy_above_that_mixture_meV_per_atom": -7}, "repeats": [{"of": "relaxation and ground state", "report": ["VASP relaxed Ti₂V₂Ru again in r²SCAN, from our DFT code's structure but with its own starting spins, with VASP's own PAW files and energies of the elements. Our DFT code's values are in brackets.", "It has space group I4/mmm, with a = 3.082 Å (3.081 Å), c = 15.610 Å (15.605 Å), and no atom shifted by more than 0.002 Å within the cell.", "Formation energy: −0.358 eV per atom (−0.356).", "Volume: 14.82 Å³ per atom (14.82).", "Gap: 0.00 eV (0.00).", "Net moment: 0.00 μB per formula unit (0.00).", "Largest site moment: 1.53 μB (1.52).", "Magnetism: antiferromagnetic, with no net moment. Spins are opposed in half of the V–V pairs at 2.63 Å and in all at 3.08 Å. The moments within atomic spheres, whose radii are about 0.4 of each atom's shortest bond and so grow with it, are Ti ±0.07, V ±1.53 μB.", "This is the lowest state found from 21 collinear starts. On one structure close to the final one, rougher runs with fewer k-points give the states these energies in meV per V, by the share of V–V pairs that are opposed: this order (half at 2.63 Å, all at 3.08 Å and all at 6.33 Å), −90; half at 2.63 Å, all at 3.08 Å and none at 6.33 Å, −84; half at 2.63 Å, half at 3.08 Å and none at 6.33 Å, −3.4; parallel (0.9 μB on V), 0. With each relaxed and with the full k-points, this state lies 61 meV per V below the state without moments. The list leaves out further states, from +4.8 up.", "This order strains the crystal by up to 0.8%, which is averaged out in the structure above."], "run_times": {"this_calculation": ["The learned potential PET-OMat, finite-difference Hessian to precondition DFT's relaxation, 7 runs: from 7 s (5 atoms) to 11 s (10 atoms) on 4 vCPUs (AMD EPYC), summing to 66 s."]}}], "notes_on_the_results": {"notes": ["In its magnetic order, a distortion strains the crystal by up to 0.8%, which is averaged out in the structure that is given."]}, "run_times": {"relaxation_and_ground_state": ["The learned potential PET-OMat, first guess at the structure, which DFT may not use (5 atoms): 7 s on 4 vCPUs (AMD EPYC).", "Our DFT code, r²SCAN single point, 21 runs: from 5 s (5 atoms, 128 k-points, spin-polarised) to 27 s (10 atoms, 392 k-points, spin-polarised, light settings) on 4 vCPUs (AMD EPYC), summing to 4.4 min.", "Our DFT code, r²SCAN single point, 7 runs (10 atoms, spin-polarised): from 8 s (400 k-points, light settings) to 31 s (800 k-points) on 16 vCPUs (AMD EPYC), summing to 1.8 min.", "Our DFT code, r²SCAN relaxation, 2 runs (5 atoms, 576 k-points, 6 steps): 12 s and 20 s (spin-polarised) on 4 vCPUs (AMD EPYC).", "Our DFT code, r²SCAN relaxation, 3 runs: from 9 s (5 atoms, 1,600 k-points, 4 steps) to 38 s (10 atoms, 800 k-points, spin-polarised, 4 steps) on 16 vCPUs (AMD EPYC), summing to 80 s.", "Our DFT code, r²SCAN single point (5 atoms, 675 k-points, spin-polarised, light settings): 87 s on 4 vCPUs (AMD EPYC).", "Our DFT code, r²SCAN single point with band energies (10 atoms, 800 k-points, bands at 262 k-points, spin-polarised): 37 s on 16 vCPUs (AMD EPYC).", "Together these used 86 vCPU-minutes."]}}